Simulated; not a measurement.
{"step": "Al(CH3CH(CH2)CH3)2(Cp)* → Al(CH3CH(CH2)CH3)(Cp)* + CH3CH(CH2)CH3*", "abbreviations": {"CH3CH(CH2)CH3": "isobutyl, C4H9", "Cp": "cyclopentadienyl, C5H5"}, "face": "η₂-CuAl(001)", "about": "Part of a network of reactions for the thermal atomic layer deposition of CuAl on itself. The slab was cut from the crystal at rev-vdW-DF2's lattice (a = 12.064, b = 4.085, c = 6.914 Å), and is 11.3 Å thick, with its lowest 70% of atoms held and Al and Cu outermost. That cell is monoclinic, with β = 124.9°. In rev-vdW-DF2 it had the lowest surface energy of 43 endings of 6 low-index faces that aren't polar, each in its smallest cell, at chemical potentials midway between those of the film's equilibria with its two neighbouring solids. In rev-vdW-DF2's tests of this slab with Cl, CO and an adatom, a finer k-mesh than the energies' moved an energy of adsorption by up to 0.02 eV (1.6%), a wider cell (where the site was the same) by 0.01 eV (1.1%), and more held layers by 0.05 eV (3.6%), where the percentages are of those energies' mean size. The film is taken to be this form of the crystal, though it may grow in another, or be amorphous.", "method": "Plane-wave PAW DFT in our DFT code. rev-vdW-DF2 made the structures and vibrations, from starts that learned potentials proposed, and r²SCAN+rVV10, optB88-vdW and RPBE are single points on those structures. optB88-vdW is close kin to rev-vdW-DF2, so their agreement shows little, and RPBE has no dispersion, so it binds large fragments too weakly. A star marks what is adsorbed. Each fragment is alone in its cell on a clean face, where a film that grows is crowded and rough. Energies are electronic, with no zero-point energy unless they say so. The slab is Al72Cu66, with its lowest 96 atoms held, in a cell of 1.48 nm² by 30 Å, with a dipole correction. Its k-mesh is 2×2 shifted for structures and 3×3 shifted for energies, which are extrapolated from a Gaussian smearing of 0.2 eV. Each energy had a search for lower electronic states. rev-vdW-DF2's also tested for a magnet, and the other methods have spin only where it found one. Wavenumbers are with the slab held still, so by the reduced mass the stretch of a bond to one of its atoms is too low, by up to about half where that atom is much the lighter. Reactants and products are each at their lowest found, and apart, from runs that aren't among those timed here. Free molecules and solids were relaxed in rev-vdW-DF2 too, in cells and meshes of their own, and each method has one cutoff for them and the slab. Atoms count as bonded within 1.22 times the sum of their covalent radii plus 0.1 Å, and hollows of different stacking aren't told apart.", "search": "The learned potential PET-MAD began 18 scans and 40 guesses with the bonds half made, and refined the lowest, which it also tried at 24 other places. Another learned potential climbed from 32 copies of the lowest tops. DFT tried 2 of the lowest paths, and a lower one may exist. Moves between sites and conformers are taken to be faster than the step. One calculator jumped between all these structures, which is the likely cause of any warning on its trajectory's energy.", "known_errors": ["Against 15 barriers of small molecules on Ru, Rh, Ir and NiAl, derived from measurements (three are those of functionals that match molecular beams, one of them RPBE), the mean absolute error was 0.41 eV (46% of the mean size) in rev-vdW-DF2, 0.50 (55%) in r²SCAN+rVV10, 0.35 (39%) in optB88-vdW and 0.16 (18%) in RPBE. On average rev-vdW-DF2 put the 7 from the gas 0.56 eV (77%) too low, the 5 splittings on the surface 0.29 eV (31%) too low and the 3 recombinations 0.28 eV (22%) too high. In rev-vdW-DF2, 29 differences between them of over 0.2 eV (0.87 on average) were 58% off, and 86% had the right sign. So rev-vdW-DF2 missed our pass mark (0.2 eV and 25%, with differences under 50% off and 85% right in sign). RPBE met it. Trends between faces are barely tested. No measured case had a halogen, a precursor or a large ligand, or was on Mo or a silicide.", "In all 26 whole reactions that were checked against tabulated enthalpies (of metal halides, carbonyls and RuO₄), all four methods put the way from the gaseous precursor to the film too far uphill, by a mean 1.6 to 1.9 eV a molecule (47% to 57% of the mean size). Their spread doesn't show this error, and how it's shared among the steps is unknown.", "A random 162 steps were searched again on PET-MAD alone, about three times as hard and from another seed. In rev-vdW-DF2 its top was over 0.1 eV lower (about 14% of a typical barrier) in 24, and that much higher in 11. Only 10 of the lower ones were converged saddles that lead to the products, and those were at most 0.5 eV lower.", "As a test of the program alone, VASP made r²SCAN+rVV10 single points on the same structures for 1099 steps of smaller fragments without spin. Its barriers differed from our DFT code's by a mean 0.004 eV (0.6% of their mean size), and by at most 0.03."], "outcome": "The top is a saddle that was converged on DFT's forces, with a negative curvature along its mode. DFT relaxations from its two sides gave the structures before and after it. Those could stop at 0.05 eV/Å, so either may be a shelf and no true minimum.", "top_above_the_reactants_eV": {"rev-vdW-DF2": 0.16, "r²SCAN+rVV10": 0.08, "optB88-vdW": 0.19, "RPBE": -0.11, "range": "0.30 eV, 222% of their mean size (0.11 eV without RPBE)"}, "top_above_the_free_molecule_eV": {"rev-vdW-DF2": -1.6, "r²SCAN+rVV10": -1.73, "optB88-vdW": -1.75, "RPBE": 0.35, "range": "2.10 eV, 155% of their mean size (0.15 eV without RPBE)", "signs": "differ, but only by RPBE's"}, "reaction_energy_eV": {"rev-vdW-DF2": -0.15, "r²SCAN+rVV10": -0.16, "optB88-vdW": -0.11, "RPBE": -0.64, "range": "0.53 eV, 200% of their mean size (0.05 eV without RPBE)", "signs": "agree"}, "rates": {"about": "By transition-state theory, at kT/h over the highest in free energy of the top and the two sides, with no tunnelling, diffusion or count of equivalent paths. Where two fragments meet, a constant is per site, and is to be multiplied by both coverages. The adsorbate's atoms vibrate harmonically on a rigid slab, with imaginary modes and those under 50 cm⁻¹ raised to that, which understates the entropy of what is loosely bound.", "°C": [200, 300, 400], "forward": {"rev-vdW-DF2_zero_point_change_to_the_top_eV": 0.05, "rev-vdW-DF2_prefactor_over_the_top_at_300_°C_per_s": "3.7e+13", "log10_rate_constant_per_s": {"rev-vdW-DF2": [11.3, 11.8, 12.1], "r²SCAN+rVV10": [12.2, 12.5, 12.7], "optB88-vdW": [11.0, 11.5, 11.9], "RPBE": [13.0, 13.1, 13.1], "range": [2.0, 1.6, 1.2], "range_without_RPBE": [1.2, 1.0, 0.8]}}, "backward": {"rev-vdW-DF2_zero_point_change_to_the_top_eV": 0.03, "rev-vdW-DF2_prefactor_over_the_top_at_300_°C_per_s": "4.4e+11", "log10_rate_constant_per_s": {"rev-vdW-DF2": [8.0, 8.6, 9.1], "r²SCAN+rVV10": [8.7, 9.2, 9.6], "optB88-vdW": [8.1, 8.7, 9.2], "RPBE": [4.4, 5.6, 6.5], "range": [4.3, 3.6, 3.1], "range_without_RPBE": [0.7, 0.6, 0.5]}}, "from_the_gas": {"about": "Of an ideal gas that is trapped at every collision, and then either leaves or takes this step, on 15 sites a nm².", "collisions_per_site_and_s_at_10_Pa": [5600.0, 5100.0, 4700.0], "log10_chance_per_collision": {"rev-vdW-DF2": [0.0, 0.0, 0.0], "r²SCAN+rVV10": [0.0, 0.0, 0.0], "optB88-vdW": [0.0, 0.0, 0.0], "RPBE": [-12.4, -11.5, -10.8], "range": [12.4, 11.5, 10.8], "range_without_RPBE": [0.0, 0.0, 0.0]}}}, "in_rev-vdW-DF2": {"apart": {"Al(CH3CH(CH2)CH3)2(Cp)*": "Al to 1 Al and 1 Cu; C to 1 Al (×5)", "Al(CH3CH(CH2)CH3)(Cp)*": "Al to 1 Al and 1 Cu; C to 1 Al", "CH3CH(CH2)CH3*": "C to 1 Al"}, "along_the_path": {"before": {"eV_against_the_top_on_the_structures_mesh": -0.06, "parting_Al1–C15_Å": 2.21, "bonded": "Al to 1 Al and 1 Cu; C to 1 Al (×2)"}, "top": {"eV_against_the_top_on_the_structures_mesh": 0.0, "parting_Al1–C15_Å": 2.7, "bonded": "Al to 1 Al and 1 Cu; C to 1 Al (×2)"}, "after": {"eV_against_the_top_on_the_structures_mesh": -0.16, "parting_Al1–C15_Å": 3.84, "bonded": "Al to 1 Cu; C to 1 Al (×2)"}}, "at_the_top": {"bonds_to_the_slab_Å": {"Al1–Cu(s)": [2.36], "Al1–Al(s)": [2.81], "C15–Al(s)": [2.1], "C30–Al(s)": [2.36]}, "own_bonds_Å": {"Al1–C2": 2.0, "C2–C5": 1.54, "C5–C7": 1.53, "C5–C11": 1.53, "C15–C18": 1.54, "C18–C20": 1.53, "C18–C24": 1.53, "C28–C30": 1.44, "C30–C32": 1.41, "Al1–C34": 2.17, "C32–C34": 1.43, "C28–C36": 1.38, "C34–C36": 1.46}, "bader_charge_e": -0.44, "bader_charges_e": {"Al1": 1.89, "C2": -0.65, "C5": 0.08, "C7": 0.02, "C11": 0.01, "C15": -0.73, "C18": 0.09, "C20": 0.02, "C24": 0.01, "C28": -0.05, "C30": -0.33, "C32": -0.07, "C34": -0.43, "C36": -0.11}, "work_function_eV": {"clean": 4.1, "with_it": 3.72}, "d_band_centre_of_the_bonded_atoms_when_clean_eV": -3.42, "largest_move_of_a_slab_atom_Å": 0.36, "wavenumbers_cm-1": "88i 41 53 55 72 75 81 82 95 105 113 132 132 149 173 188 195 209 230 243 246 271 285 335 341 361 379 395 417 503 573 582 589 610 638 715 738 757 803 805 819 821 854 875 887 902 927 927 938 943 974 978 994 998 1036 1041 1046 1053 1103 1137 1147 1148 1156 1183 1188 1231 1271 1289 1294 1309 1332 1340 1345 1356 1357 1359 1370 1385 1398 1421 1423 1431 1432 1442 1444 1445 1447 1456 2732 2814 2895 2902 2906 2916 2922 2923 2953 2954 2964 2965 2968 2982 2987 2989 2992 2995 3069 3081 3113 3115 3134", "structure_Å": "Al1 0.00 0.00 2.28; C2 0.87 1.41 3.41; H3 0.87 1.11 4.48; H4 0.24 2.31 3.34; C5 2.31 1.78 2.99; H6 2.32 1.97 1.89; C7 2.78 3.07 3.66; H8 2.10 3.91 3.43; H9 2.82 2.96 4.75; H10 3.79 3.35 3.31; C11 3.29 0.63 3.25; H12 3.31 0.38 4.32; H13 4.31 0.91 2.95; H14 3.01 -0.28 2.69; C15 -2.56 0.87 2.22; H16 -2.75 -0.20 2.43; H17 -3.51 1.17 1.73; C18 -2.52 1.67 3.54; H19 -1.61 1.40 4.12; C20 -3.73 1.29 4.40; H21 -4.67 1.56 3.88; H22 -3.71 1.83 5.37; H23 -3.76 0.21 4.61; C24 -2.47 3.17 3.31; H25 -1.60 3.47 2.70; H26 -3.38 3.51 2.77; H27 -2.43 3.72 4.26; C28 0.66 -3.26 3.04; H29 1.54 -3.89 2.91; C30 -0.63 -3.49 2.44; H31 -0.96 -4.44 2.01; C32 -1.49 -2.46 2.86; H33 -2.56 -2.40 2.64; C34 -0.74 -1.53 3.63; H35 -1.19 -0.82 4.33; C36 0.60 -2.08 3.77; H37 1.41 -1.64 4.34; Cu(s) 0.42 -0.38 -0.01; Al(s) -1.68 1.12 0.33; Al(s) -0.31 -2.75 0.22"}}, "notes": ["Whatever has over nine atoms other than H is in a wider cell than the rest. Each energy is taken against its own cell's clean slab.", "In RPBE the reactant lies above the free molecule at this structure, so that method's rates here mean little.", "No barrier was sought between the gas and its adsorbed state.", "In RPBE the top lies below the reactants or the products, so the barrier is only the rise to the higher of those."], "notes_on_the_results": {"doubts": ["Al(CH3CH(CH2)CH3)2(Cp)* has a ring that lies on the slab, and holds its Al by only one carbon, so it's well on the way to splitting."]}, "run_times": ["a search for a fragment's poses with the learned potential PET-MAD (175 atoms): 2,732 s on 16 vCPUs (Intel Xeon).", "a search for a step's saddles with the learned potential PET-MAD (175 atoms): 4,856 s on 16 vCPUs (Intel Xeon).", "rev-vdW-DF2 search for a saddle and its ends in our DFT code, with the learned potential PET-MAD choosing the steps (175 atoms): 1,754 s on 16 vCPUs (Intel Xeon).", "rev-vdW-DF2 relaxation of a slab in our DFT code (138 atoms): 83 s on 16 vCPUs (AMD EPYC).", "rev-vdW-DF2 single point on a slab in our DFT code, with a search for lower electronic states, 2 runs (138 atoms): 58 to 892 s each on 16 vCPUs (AMD EPYC, Intel Xeon).", "r²SCAN+rVV10 single point on a slab in our DFT code, with a search for lower electronic states, 2 runs (138 to 175 atoms): 311 to 953 s each on 16 vCPUs (AMD EPYC).", "optB88-vdW single point on a slab in our DFT code, with a search for lower electronic states, 2 runs (138 to 175 atoms): 101 to 238 s each on 16 vCPUs (AMD EPYC, Intel Xeon).", "RPBE single point on a slab in our DFT code, with a search for lower electronic states, 2 runs (138 to 175 atoms): 81 to 166 s each on 16 vCPUs (AMD EPYC, Intel Xeon).", "searches for saddles and their ends with a learned potential, and not DFT (175 atoms): 16 s on one shared H100.", "a run of our DFT code that needed more memory (175 atoms): 1,252 s on 16 vCPUs (Intel Xeon).", "rev-vdW-DF2 single point on a slab in our DFT code, with a search for lower electronic states (175 atoms): 294 s on 32 vCPUs (AMD EPYC).", "rev-vdW-DF2 force constants of an adsorbate by finite differences in our DFT code, 7 runs (175 atoms): 1,259 to 3,243 s each on 16 vCPUs (AMD EPYC, Intel Xeon)."]}